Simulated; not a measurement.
{"formula": "U2Co3Ge", "space_group": "P6_3/mmc", "property": "altermagnetism and spin splitting", "method": {"name": "r²SCAN", "program": "dft", "known_error": "Its classing of a given order agreed with a second analysis for all 137 antiferromagnets in our tests, so it is as sure as the calculated order and structure."}, "notes": ["The values leave out spin–orbit coupling.", "The remaining notes are on the crystal's structure and ground state.", "A partly filled 5f shell has several states in r²SCAN, and a calculation can end in one that is up to 0.1 eV per atom above the lowest, with another gap and another ranking of the magnetic orders. In our tests, r²SCAN's volumes for metals with moments on uranium ran from 4% too small to 7% too large.", "The moments on uranium are the spins alone, without the orbital moment, which opposes the spin and is usually as large or larger. The real moments on uranium, and their order, may be quite different, and in many such metals they vanish.", "DFT can miss strong correlation in the 5f bands of uranium, so the real states at the Fermi level may be quite different.", "r²SCAN can give a metal moments that are too large, or that the real one lacks, and can choose the wrong order."], "caution": "The crystal's structure or ground state is in some doubt; see the notes after the results.", "structure": {"cell": {"a": 5.196, "c": 7.469}, "sites": [["U", "4f", "1/3", "2/3", 0.0751], ["Co", "6h", 0.8289, 0.6578, 0.25], ["Ge", "2a", 0, 0, 0]], "relaxed_in": "r²SCAN", "starting_structure": "a calculated one from the Materials Project"}, "values": {"is_altermagnet": false, "largest_spin_moment_within_a_sphere_μB": 1.01, "best_other_order_less_best_altermagnet_meV_per_magnetic_atom": -8.0}, "ground_state": {"method": "r²SCAN", "program": "dft", "energy_above_hull_meV_per_atom": 0, "magnetic_order": "antiferromagnetic", "kind_of_order_is_decided_in_this_method": false}, "notes_on_the_results": {"notes": ["In the calculated order, spins are parallel out to 2.67 Å, and opposed in all of the Co–U pairs at 2.83 Å and in none at 2.91 Å. The real crystal's pattern can be another.", "It isn't an altermagnet, since an inversion takes one spin's atoms to the other's, which makes the two spins' bands the same at every k-point. Of the orders that were searched, the best altermagnet lies 8 meV per U or Co atom higher. That compares the best order of each sort on the structure and k-points of the search's rougher runs, and so leaves out what each gains by relaxing.", "The remaining notes are on the crystal's structure and ground state.", "The magnetic order is undecided, since the lowest states are too close to rank with confidence.", "Against the structure on which the magnetic orders were first compared, the lowest one's relaxation strains the crystal by up to 1.1% and shifts atoms by up to 0.08 Å."]}}